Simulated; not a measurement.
{"material": "amorphous Y₂O₃", "defect": "Au in place of Y", "method": "These results are calculated by density functional theory, in the hybrid HSE06 unless a key names another functional. The film is modelled by 6 periodic cells, with no surface, which were chosen from 12 for a low energy and a wide gap. First the learned potential PET-MAD-S 1.6 quenched them from the melt at about 600 K/ps, with springs to keep hot anions from pairing. r²SCAN then aged each by keeping whichever of over 100 local disturbances lowered it, and r²SCAN+rVV10 relaxed it to zero stress. Plain r²SCAN then relaxed its atoms once more. Each site is a random Y atom of a cell. The film only relaxes about the defect, and isn't melted or annealed with it, so an impurity that was there during growth may be bonded otherwise. Our plane-wave PAW DFT code relaxed each charge at fixed volume and spin, first in r²SCAN (500 eV) from distorted starts and from the neighbouring charges' structures, and then in HSE06 (450 eV) from the best of those, at the k-point (¼, ¼, ¼), with Γ too for the band edges. Spin–orbit coupling and zero-point motion are left out. Charged cells have Kumagai and Oba's correction, and vertical levels that of Gake et al., both in our own code, with the film's dielectric constants from perturbation theory in r²SCAN, at Γ in one to three of its cells.", "known_error": "In our tests, mostly on vacancies, H and main-group guests in oxides and nitrides, a site's thermodynamic level in HSE06 moved by 0.05 eV in VASP at the same structures (root mean square), by 0.2 in a cell four times as large, and by 0.2 with 60% more starts, which moved a mean of six sites by 0.1. Most hardly moved, and a few by 1 eV or more. Those starts moved HSE06's vertical levels by 0.4 eV, and formation energies in both HSE06 and r²SCAN by 0.2, apart from two sites in Si₃N₄. Where we compared them, HSE06's gaps of such cells lay from about 1.5 eV under measured ones (SiO₂ and AlN) to about 1 over (Nb₂O₅), so whether a level near an edge is in a real film's gap isn't settled.", "check_against_measurements": "In HSE06, eleven vertical levels in amorphous oxides were 0.9 eV from measured absorption, photoemission and detrapping energies (root mean square), which misses our bar of 0.6, though an absorption also has the attraction that these leave out. The error in a change was 1.2 eV, against 2.1 for predicting none. HSE06's thermodynamic levels in two silicate glasses failed against redox potentials in melts: under 80% of pairs were in order, and changes were worse than predicting none. A melt compensates each charge and these cells don't, and the errors follow the defect's charge, by about 1 eV for each unit.", "definitions": "A level is the Fermi level at which two relaxed charges are equal in energy, whatever barrier lies between them. A vertical level keeps the atoms of its first charge, and has no attraction between electron and hole. Each method's edges are its own highest filled and lowest empty levels of the same cell with nothing added. They can be tail states, and they and the film's own traps can lie on the miscoordinated atoms that a fast quench leaves. U is the level at which a charge gains an electron less that at which it loses one. It is given only at sites where every carrier is on or beside the defect, and the spin on the Au changes in both steps with no bond between anions made or broken, so its mean needn't be the difference of the mean levels. A carrier counts as spread if under about half of it lies in a sphere of 15 atoms' volume. So small a cell can't hold a shallow, hydrogen-like state. A state with no unpaired electron is spin-restricted. Each method has its own state of each charge, which is the lowest that it found, except that one with a spread carrier has to be 0.7 eV lower to count, and one with a carrier trapped elsewhere 0.5 eV. Charges that weren't tried can be lower, as the film itself can trap further carriers. A bond is any contact within 0.45 Å of the covalent radii's sum that no third atom bridges at over 80°. Formation energies have the Fermi level at the method's own valence edge, and exchange atoms with fcc Au and hcp Y. They leave out what the glass itself gained, where undoing the defect shows a gain. If the Au held all the change, its formal valence would be the charge plus 3. An atom's spin or share is that in its Voronoi cell.", "charges_tried": ["+1", "0", "−1", "−2"], "site": "5 of 6", "place_angstrom": [4.86, 2.85, 7.46], "bonds_of_the_Y_that_was_there_in_r2scan": "O at 2.12, O at 2.21, O at 2.31, O at 2.37, O at 2.44, O at 2.58 Å", "the_host_cells_atoms_by_number_of_bonds_in_r2scan": {"O": {"3": 5, "4": 52, "5": 5, "6": 1}, "Y": {"5": 7, "6": 26, "7": 9}}, "structure_before_relaxing_made_from_the_r2scan_host": {"lattice_angstrom": [[11.606, -0.071, -0.115], [-0.07, 11.748, 0.019], [-0.113, 0.019, 11.492]], "positions_angstrom": {"O1": [10.02, 11.46, 0.29], "O2": [5.83, 6.68, 4.53], "O3": [5.12, 6.99, 0.14], "O4": [5.86, 2.16, 5.34], "O5": [7.75, 8.79, 0.05], "O6": [5.95, 8.96, 6.65], "O7": [10.16, 11.5, 8.87], "O8": [7.33, 9.49, 8.81], "O9": [3.07, 3.75, 8.38], "O10": [5.1, 6.6, 9.06], "O11": [9.35, 2.87, 2.49], "O12": [8.07, 8.99, 4.51], "O13": [7.64, 5.45, 11.16], "O14": [9.3, 3.18, 8.11], "O15": [1.24, 4.76, 2.59], "O16": [7.51, 0.63, 9.1], "O17": [7.93, 6.79, 2.24], "O18": [1.16, 11.25, 11.47], "O19": [6.03, 9.17, 2.44], "O20": [0.23, 3.73, 6.17], "O21": [3.71, 4.1, 11.32], "O22": [0.75, 6.33, 7.71], "O23": [4.55, 1.02, 8.85], "O24": [3.56, 6.6, 2.32], "O25": [1.36, 7.39, 4.32], "O26": [1.28, 2.33, 0.4], "O27": [5.48, 4.69, 6.63], "O28": [10.47, 6.17, 4.54], "O29": [8.05, 6.95, 6.63], "O30": [3.5, 7.1, 6.79], "O31": [1.9, 6.81, 10.3], "O32": [2.93, 2.12, 5.91], "O33": [4.46, 9.83, 8.83], "O34": [0.55, 2.98, 9.22], "O35": [1.55, 0.53, 8.9], "O36": [5.76, 4.65, 2.21], "O37": [11.71, 2.28, 3.41], "O38": [7.71, 11.38, 6.36], "O39": [3.32, 11.13, 2.91], "O40": [9.93, 2.49, 11.21], "O41": [8.01, 4.54, 4.17], "O42": [1.34, 8.44, 1.75], "O43": [7.36, 2.76, 0.34], "O44": [10.38, 8.77, 10.64], "O45": [3.64, 4.59, 4.29], "O46": [10.52, 8.72, 7.36], "O47": [6.99, 11.58, 0.38], "O48": [9.33, 1.84, 5.33], "O49": [1.23, 9.65, 5.9], "O50": [4.47, 11.13, 6.07], "O51": [4.02, 9.57, 11.51], "O52": [10.23, 5.37, 1.35], "O53": [5.89, 11.7, 3.49], "O54": [3.1, 2.28, 2.96], "O55": [11.45, 0.51, 6.31], "O56": [3.75, 8.88, 4.64], "O57": [10.14, 8.36, 1.98], "O58": [1.7, 9.36, 8.74], "O59": [6.21, 3.4, 9.33], "O60": [-1.37, 5.92, 9.82], "O61": [0.49, 11.15, 2.89], "O62": [3.98, 0.79, 0.1], "O63": [8.89, 11.62, 3.09], "Y64": [11.05, 4.48, 8.16], "Y65": [1.29, 2.04, 7.31], "Y66": [5.9, 6.76, 6.98], "Y67": [10.87, 0.44, 4.15], "Y68": [3.0, 7.7, 0.5], "Y69": [3.5, 4.34, 1.99], "Y70": [5.75, 9.66, 4.62], "Y71": [9.14, 1.1, 7.5], "Y72": [5.92, 11.11, 7.82], "Y73": [2.93, 10.94, 10.0], "Y74": [8.73, 1.19, 1.16], "Y75": [2.66, 2.59, 10.25], "Y76": [5.09, 10.95, 1.5], "Y77": [8.31, 9.07, 6.86], "Y78": [11.31, 3.44, 1.38], "Y79": [1.81, 3.44, 4.46], "Y80": [5.71, 8.55, 10.22], "Y81": [5.97, 1.46, 10.52], "Y82": [1.9, 9.57, 3.72], "Y83": [8.55, 10.51, 10.28], "Y84": [10.03, 3.69, 4.56], "Y85": [9.22, 7.06, 0.11], "Y86": [4.16, 0.9, 4.5], "Y87": [3.44, 6.72, 4.57], "Y88": [11.41, 0.99, 10.36], "Y89": [11.44, 9.84, 0.88], "Y90": [5.53, 5.09, 10.64], "Y91": [0.03, 6.72, 2.7], "Y92": [8.31, 6.74, 4.47], "Y93": [8.25, 9.46, 2.32], "Y94": [2.88, 5.96, 8.52], "Y95": [5.84, 4.29, 4.56], "Y96": [0.21, 10.6, 7.73], "Y97": [8.44, 3.7, 10.05], "Y98": [0.1, 7.53, 6.05], "Y99": [5.78, 7.0, 2.2], "Y100": [7.98, 4.49, 1.81], "Y101": [2.11, 0.73, 1.7], "Y102": [7.55, 0.89, 4.58], "Y103": [3.33, 9.3, 6.91], "Y104": [0.04, 7.68, 9.42], "Au105": [4.86, 2.85, 7.46]}}, "gap_in_hse06_ev": 5.01, "gap_in_r2scan_ev": 3.98, "levels": [{"charges": "+1/0", "above_valence_edge_in_hse06_ev": 1.17, "below_conduction_edge_in_hse06_ev": 3.84, "above_valence_edge_in_r2scan_ev": 0.39, "notes_on_hse06": ["Here a carrier lies mainly on the film's atoms beyond the defect's first neighbours at charge +1, in a trap that the film has anyway or that the defect made."]}, {"charges": "0/−1", "above_valence_edge_in_hse06_ev": 2.36, "below_conduction_edge_in_hse06_ev": 2.65, "above_valence_edge_in_r2scan_ev": 1.64}, {"charges": "−1/−2", "above_valence_edge_in_hse06_ev": 2.15, "below_conduction_edge_in_hse06_ev": 2.86, "above_valence_edge_in_r2scan_ev": 1.41}, {"charges": "0/−2", "above_valence_edge_in_hse06_ev": 2.25, "below_conduction_edge_in_hse06_ev": 2.76, "above_valence_edge_in_r2scan_ev": 1.53}], "vertical_levels": [{"from_charge": "0", "to_charge": "−1", "above_valence_edge_in_hse06_ev": 4.49, "below_conduction_edge_in_hse06_ev": 0.52}, {"from_charge": "−1", "to_charge": "0", "above_valence_edge_in_hse06_ev": 0.47, "below_conduction_edge_in_hse06_ev": 4.54}, {"from_charge": "−1", "to_charge": "−2", "above_valence_edge_in_hse06_ev": 3.64, "below_conduction_edge_in_hse06_ev": 1.37}, {"from_charge": "−2", "to_charge": "−1", "above_valence_edge_in_hse06_ev": 0.84, "below_conduction_edge_in_hse06_ev": 4.17}], "u_by_charge_in_hse06_ev": {"−1": -0.21}, "states_in_hse06": [{"charge": "+1", "unpaired_electrons": 1, "carriers": "some trapped elsewhere in the film", "lowest_of_the_charges_tried_at_fermi_levels": "below 1.17 eV", "formation_energy_in_r2scan_ev": 8.16, "correction_included_in_hse06_ev": 0.07, "bonds_of_the_added_Au": "O at 1.95, O at 1.99, O at 2.02, O at 2.11 Å", "atoms_with_most_spin": [{"atom": "O14", "spin": 0.67, "from_the_added_atom_angstrom": 3.5, "bonds": "Y at 2.27, Y at 2.33, Y at 2.34 Å"}, {"atom": "O34", "spin": 0.33, "from_the_added_atom_angstrom": 5.4, "bonds": "Y at 2.22, Y at 2.30, Y at 2.31, Y at 2.34 Å"}], "other_minima": [{"uncorrected_energy_over_this_in_hse06_ev": 0.33, "unpaired_electrons": 1}], "unpaired_electrons_tried_in_either_method": [1, 3], "starts": {"HSE06": 3, "r²SCAN": 19}, "largest_force_ev_per_angstrom": 0.042, "relaxed_positions_of_atoms_that_moved_over_0.15_angstrom": {"O4": [5.79, 2.16, 5.48], "O7": [10.22, 11.29, 8.9], "O9": [1.99, 3.79, 8.52], "O11": [9.49, 2.97, 2.5], "O14": [9.26, 3.37, 7.88], "O16": [7.7, 0.59, 9.16], "O20": [0.23, 3.66, 5.94], "O21": [3.81, 4.13, 11.18], "O23": [5.02, 1.33, 8.5], "O26": [1.36, 2.35, 0.2], "O27": [6.19, 4.59, 6.64], "O32": [2.34, 1.63, 5.46], "O34": [-0.57, 2.35, 8.64], "O35": [1.72, 0.73, 9.02], "O37": [11.97, 2.01, 2.97], "O43": [7.5, 2.86, 0.26], "O44": [10.4, 8.63, 10.71], "O47": [7.03, 11.69, 0.48], "O54": [3.26, 2.31, 2.8], "O55": [11.32, 0.35, 6.31], "O59": [6.34, 3.52, 9.27], "O60": [-1.2, 5.61, 9.68], "O61": [0.42, 11.01, 2.97], "O62": [4.2, 0.78, -0.25], "Y64": [11.37, 4.4, 7.98], "Y65": [1.23, 1.9, 7.21], "Y71": [9.36, 1.08, 7.52], "Y73": [2.82, 10.82, 10.11], "Y75": [2.84, 2.47, 10.21], "Y79": [1.78, 3.36, 4.29], "Y81": [6.18, 1.5, 10.47], "Y85": [9.13, 7.2, 0.28], "Y93": [8.2, 9.62, 2.35], "Y96": [0.17, 10.45, 7.69], "Y97": [8.8, 3.92, 10.04], "Y101": [1.89, 0.81, 1.86], "Au105": [5.82, 2.86, 7.47]}}, {"charge": "0", "unpaired_electrons": 0, "carriers": "on or beside the defect", "lowest_of_the_charges_tried_at_fermi_levels": "above 1.17 eV and below 2.25 eV", "formation_energy_in_r2scan_ev": 8.55, "bonds_of_the_added_Au": "O at 1.95, O at 1.98, O at 2.01, O at 2.11 Å", "unpaired_electrons_tried_in_either_method": [0, 2], "starts": {"HSE06": 1, "r²SCAN": 14}, "largest_force_ev_per_angstrom": 0.041, "relaxed_positions_of_atoms_that_moved_over_0.15_angstrom": {"O7": [10.24, 11.27, 8.89], "O9": [2.1, 3.77, 8.56], "O13": [7.78, 5.51, 11.08], "O14": [9.3, 3.69, 7.64], "O16": [7.77, 0.65, 9.17], "O21": [3.83, 4.1, 11.21], "O23": [5.06, 1.32, 8.47], "O26": [1.36, 2.33, 0.2], "O27": [6.2, 4.6, 6.61], "O32": [2.33, 1.67, 5.42], "O34": [-0.41, 2.23, 8.67], "O35": [1.82, 0.67, 9.01], "O37": [12.04, 2.01, 2.91], "O43": [7.44, 2.87, 0.23], "O44": [10.42, 8.64, 10.74], "O49": [1.32, 9.52, 5.98], "O54": [3.29, 2.32, 2.79], "O55": [11.34, 0.37, 6.28], "O59": [6.35, 3.53, 9.25], "O60": [-1.17, 5.62, 9.81], "O61": [0.39, 11.04, 3.01], "O62": [4.21, 0.75, -0.25], "Y64": [11.44, 4.32, 8.2], "Y65": [1.29, 1.89, 7.24], "Y67": [10.86, 0.64, 4.09], "Y71": [9.44, 1.17, 7.56], "Y73": [2.82, 10.78, 10.12], "Y75": [2.86, 2.44, 10.24], "Y79": [1.69, 3.41, 4.31], "Y81": [6.18, 1.49, 10.45], "Y84": [9.62, 3.99, 5.48], "Y85": [9.16, 7.16, 0.29], "Y90": [5.67, 5.13, 10.7], "Y93": [8.19, 9.66, 2.31], "Y96": [0.18, 10.46, 7.68], "Y97": [8.75, 3.94, 9.91], "Y101": [1.9, 0.82, 1.87], "Au105": [5.84, 2.87, 7.44]}}, {"charge": "−1", "unpaired_electrons": 1, "carriers": "on or beside the defect", "formation_energy_in_r2scan_ev": 10.19, "correction_included_in_hse06_ev": 0.07, "bonds_of_the_added_Au": "O at 1.97, O at 2.02, O at 2.18 Å", "atoms_with_most_spin": [{"atom": "Au105", "spin": 0.49}, {"atom": "O59", "spin": 0.32, "from_the_added_atom_angstrom": 2.2, "bonds": "Au at 2.18, Y at 2.24, Y at 2.29, Y at 2.35 Å"}], "unpaired_electrons_tried_in_either_method": [1], "starts": {"HSE06": 1, "r²SCAN": 15}, "largest_force_ev_per_angstrom": 0.022, "relaxed_positions_of_atoms_that_moved_over_0.15_angstrom": {"O4": [5.94, 2.16, 4.86], "O7": [10.14, 11.3, 8.87], "O9": [2.07, 3.75, 8.53], "O11": [9.52, 2.87, 2.48], "O13": [7.82, 5.47, 11.13], "O14": [9.31, 3.72, 7.5], "O20": [0.26, 3.65, 5.98], "O21": [3.93, 4.0, 11.18], "O23": [4.73, 1.4, 8.82], "O26": [1.34, 2.33, 0.13], "O32": [2.43, 1.69, 5.43], "O33": [4.44, 10.0, 8.85], "O34": [-0.45, 2.26, 8.64], "O35": [1.72, 0.61, 8.97], "O37": [12.08, 1.99, 2.86], "O44": [10.47, 8.56, 10.76], "O53": [5.94, 11.55, 3.47], "O54": [3.28, 2.32, 2.75], "O55": [11.35, 0.36, 6.26], "O57": [10.04, 8.43, 2.09], "O58": [1.6, 9.33, 8.86], "O59": [6.61, 3.54, 9.41], "O60": [-1.15, 5.59, 9.73], "O61": [0.41, 11.03, 2.97], "O62": [4.1, 0.7, -0.07], "Y64": [11.44, 4.32, 8.08], "Y65": [1.29, 1.87, 7.2], "Y67": [10.89, 0.63, 4.05], "Y71": [9.4, 1.2, 7.51], "Y72": [5.92, 11.28, 7.82], "Y73": [2.79, 10.79, 10.12], "Y75": [2.9, 2.4, 10.17], "Y79": [1.74, 3.37, 4.26], "Y81": [6.14, 1.56, 10.59], "Y84": [9.67, 3.93, 5.33], "Y85": [9.16, 7.17, 0.31], "Y90": [5.71, 5.14, 10.7], "Y93": [8.16, 9.65, 2.32], "Y97": [8.81, 3.98, 9.86], "Y101": [1.96, 0.81, 1.78], "Au105": [5.27, 3.04, 7.76]}}, {"charge": "−2", "unpaired_electrons": 0, "carriers": "on or beside the defect", "lowest_of_the_charges_tried_at_fermi_levels": "above 2.25 eV", "formation_energy_in_r2scan_ev": 11.61, "correction_included_in_hse06_ev": 0.33, "bonds_of_the_added_Au": "O at 2.01, O at 2.04 Å", "unpaired_electrons_tried_in_either_method": [0, 2], "starts": {"HSE06": 1, "r²SCAN": 10}, "largest_force_ev_per_angstrom": 0.046, "relaxed_positions_of_atoms_that_moved_over_0.15_angstrom": {"O4": [5.96, 2.14, 4.8], "O7": [10.12, 11.32, 8.86], "O9": [1.98, 3.76, 8.55], "O11": [9.54, 2.89, 2.55], "O13": [7.84, 5.45, 11.2], "O14": [9.33, 3.75, 7.39], "O20": [0.29, 3.63, 5.93], "O21": [3.99, 3.96, 11.16], "O23": [4.65, 1.33, 8.87], "O26": [1.32, 2.34, 0.11], "O27": [5.23, 4.68, 6.68], "O31": [2.02, 6.74, 10.25], "O32": [2.37, 1.61, 5.37], "O33": [4.44, 9.99, 8.84], "O34": [-0.5, 2.29, 8.65], "O35": [1.68, 0.61, 8.94], "O37": [12.09, 1.96, 2.82], "O41": [7.92, 4.65, 4.24], "O43": [7.29, 2.72, 0.72], "O44": [10.53, 8.52, 10.77], "O53": [5.94, 11.52, 3.46], "O54": [3.3, 2.31, 2.73], "O55": [11.34, 0.38, 6.27], "O59": [6.8, 3.54, 9.56], "O60": [-1.12, 5.64, 9.69], "O61": [0.42, 11.01, 2.95], "Y64": [11.42, 4.34, 8.01], "Y65": [1.29, 1.88, 7.18], "Y67": [10.93, 0.6, 4.05], "Y69": [3.65, 4.3, 1.88], "Y71": [9.38, 1.22, 7.49], "Y72": [5.9, 11.3, 7.82], "Y73": [2.81, 10.82, 10.1], "Y75": [2.9, 2.41, 10.15], "Y79": [1.75, 3.34, 4.21], "Y81": [6.18, 1.65, 10.55], "Y83": [8.44, 10.65, 10.28], "Y84": [9.7, 3.88, 5.23], "Y85": [9.18, 7.16, 0.31], "Y90": [5.76, 5.12, 10.6], "Y93": [8.18, 9.59, 2.33], "Y94": [2.94, 5.82, 8.49], "Y97": [8.85, 4.0, 9.85], "Y104": [0.11, 7.54, 9.45], "Au105": [4.91, 2.96, 7.67]}}]}